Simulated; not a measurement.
{"formula": "LaAgF4", "space_group": "P4/mmm", "property": "Seebeck coefficient against doping and temperature", "of": {"carriers": "electrons"}, "method": {"name": "Boltzmann equation at a constant relaxation time, on r²SCAN's bands with spin–orbit coupling", "program": "The DFT code and BoltzTraP2 26.3.1", "known_error": "In our only tests with gaps over 1 eV in r²SCAN, on three oxides and TiCoSb, whose gaps reach 2.2 eV, it fell short of all 14 measured coefficients, typically by a third."}, "notes": ["BoltzTraP2 interpolated the bands from 82 k-points that symmetry leaves distinct, and misses further points near the edges by about 1 meV.", "Each mass is that of one parabolic band with as many electrons and the same conductivity or Seebeck coefficient.", "The values without an axis are for grains of all orientations side by side.", "While one sign of carrier conducts, the coefficient depends on how the relaxation time changes with energy, and not on its length. The second set of values has scattering in proportion to the density of states, which in doped crystals missed measurements by more, nearly always falling short, and sometimes had the wrong sign.", "The highest power factor is sought among the dopings of 10¹⁷ to 10²¹ per cm³ that give the coefficient the carriers' own sign, and leave the Fermi level within 0.5 eV of the gap.", "Doping only moves the Fermi level in the static crystal's bands, which is crude at 10²¹ per cm³. Phonon drag and polarons are left out, and whether the crystal can be so doped or so heated isn't calculated.", "The remaining notes are on the crystal's structure and ground state.", "r²SCAN puts Cu's and Ag's filled d levels too high, so such a compound's gap is typically 1 to 2 eV too narrow, and can close."], "caution": "Some of these results are doubtful; see the notes after them.", "values": {"net_doping_per_cm3": [1e+18, 1e+19, 1e+20, 1e+21], "seebeck_coefficient_microvolt_per_K": {"300 K": [-422, -230, -78, null], "600 K": [-512, -316, -138, null], "900 K": [-565, -368, -181, null]}, "seebeck_coefficient_with_scattering_by_density_of_states_microvolt_per_K": {"300 K": [-373, -186, -52, null], "600 K": [-464, -269, -100, null], "900 K": [-516, -320, -138, null]}, "seebeck_coefficient_by_axis_microvolt_per_K": {"a": {"300 K": [-422, -230, -78, null], "600 K": [-512, -316, -138, null], "900 K": [-566, -369, -182, null]}, "c": {"300 K": [-422, -229, -77, null], "600 K": [-511, -315, -136, null], "900 K": [-564, -366, -180, null]}}, "conductivity_over_relaxation_time_1e18_per_ohm_m_s": {"300 K": [0.048, 0.48, 4.7, null], "600 K": [0.047, 0.47, 4.6, null], "900 K": [0.046, 0.46, 4.5, null]}, "conductivity_over_relaxation_time_by_axis_1e18_per_ohm_m_s": {"a": {"300 K": [0.049, 0.49, 4.7, null], "600 K": [0.048, 0.48, 4.7, null], "900 K": [0.047, 0.47, 4.6, null]}, "c": {"300 K": [0.048, 0.48, 4.6, null], "600 K": [0.047, 0.47, 4.5, null], "900 K": [0.045, 0.45, 4.4, null]}}, "fermi_level_above_the_conduction_band_bottom_eV": {"300 K": [-0.06, 0.01, 0.13, null], "600 K": [-0.18, -0.05, 0.11, null], "900 K": [-0.32, -0.13, 0.08, null]}, "conductivity_mass_in_electron_masses": {"300 K": [0.58, 0.58, 0.6, null], "600 K": [0.59, 0.6, 0.61, null], "900 K": [0.61, 0.61, 0.62, null]}, "seebeck_mass_in_electron_masses": {"300 K": [0.57, 0.57, 0.58, null], "600 K": [0.58, 0.58, 0.58, null], "900 K": [0.58, 0.58, 0.59, null]}, "highest_power_factor_over_relaxation_time_1e10_W_per_m_K2_s": {"300 K": 3.2, "600 K": 8.8, "900 K": 16}, "doping_at_that_power_factor_per_cm3": {"300 K": 4e+19, "600 K": 1e+20, "900 K": 2e+20}, "seebeck_coefficient_at_that_power_factor_microvolt_per_K": {"300 K": -129, "600 K": -132, "900 K": -136}, "gap_of_these_bands_eV": 3.12}, "structure": {"cell": {"a": 4.069, "c": 5.776}, "sites": [["Ag", "1a", 0, 0, 0], ["La", "1d", 0.5, 0.5, 0.5], ["F", "4i", 0, 0.5, 0.2694]], "relaxed_in": "r²SCAN", "starting_structure": "a calculated one, made by putting other elements into a structure from the Materials Project or the Crystallography Open Database and relaxing it with the learned potential PET-OMat"}, "ground_state": {"method": "r²SCAN", "program": "dft", "energy_above_hull_meV_per_atom": 58, "magnetic_order": "none"}, "notes_on_the_results": {"notes": ["The bands have a gap of 3.12 eV, against a gap of 3.27 eV without spin–orbit coupling. r²SCAN puts empty f bands too low and filled ones too high, so these results would be unreliable if the narrow f bands of La lay near a band edge, which this calculation doesn't tell.", "Within 0.3 eV of their bottom, the conduction bands have minima at Γ (one valley).", "A null Seebeck coefficient at one doping is where the Fermi level would lie over 0.5 eV beyond the gap, which wasn't calculated."]}, "run_times": {"this_property": ["r²SCAN+SOC single point with band energies, 3 runs (6 atoms, 96 k-points): from 6 s (bands at 16 k-points) to 9 s (bands at 44 k-points) on 4 vCPUs (AMD EPYC), summing to 23 s.", "BoltzTraP2, band interpolation and Boltzmann transport (6 atoms, 6 bands, 82 irreducible k-points): 7 s on 4 vCPUs (Intel Xeon).", "BoltzTraP2, band interpolation and search for valleys (6 atoms, 6 bands, 82 irreducible k-points): 3 s on 4 vCPUs (Intel Xeon).", "Together these used 2.2 vCPU-minutes."]}}